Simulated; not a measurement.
{"formula": "BaMgPt2Si2", "space_group": "P-3m1", "property": "optical response and colour of a metal", "method": {"name": "r²SCAN", "program": "dft", "known_error": "In our tests on 21 metals, its reflectance near 633 nm missed the measured one by 4 percentage points in the median, but by 19 to 28 in copper, TiN and AuAl₂, and in an earlier test by 38 in VN."}, "notes": ["The spectrum is that of independent particles, without local fields or spin–orbit coupling. The free electrons' damping isn't calculated, but taken as 0.1 eV. The transitions between bands are smeared by 0.1 eV, and their lifetimes, which would smooth peaks and dips, are left out.", "The lowest plasmon is taken as the first energy at which ε₁ rises through zero with an ε₂ under 2, or under 5 if that zero is sharp. The strongest peak of energy loss can lie far higher. Over 8 eV ε₁ often grazes zero, so the plasmon can be many eV wide, and another zero could have counted. Its energy hasn't been tested against measurement."], "structure": {"cell": {"a": 4.277, "c": 7.752}, "sites": [["Ba", "1a", 0, 0, 0], ["Mg", "1b", 0, 0, 0.5], ["Pt", "2d", "1/3", "2/3", 0.3322], ["Si", "2d", "1/3", "2/3", 0.6781]], "relaxed_in": "r²SCAN", "starting_structure": "a calculated one from the Alexandria database"}, "values": {"unscreened_plasma_energy_of_free_electrons_eV": 5.28, "least_unscreened_plasma_energy_over_polarisations_eV": 1.11, "polarisation_of_plasmon_and_onset": "across c", "lowest_plasmon_eV": 12.89, "interband_onset_eV": null, "reflectance_percent": {"450 nm": 37, "550 nm": 50, "633 nm": 59, "650 nm": 60}, "permittivity_at_633_nm": {"ε1": -2.2, "ε2": 7.9}, "dip_in_reflectance": {"wavelength_nm": 400, "reflectance_percent": 35}, "interband_ε2": {"0.5 eV": 18, "0.75 eV": 22, "1 eV": 19, "1.25 eV": 14, "1.5 eV": 12, "2 eV": 7.3, "3 eV": 8.9, "5 eV": 6.3}, "plasmonic_quality_−ε1/ε2_at_633_nm": 0.28, "colour_CIELAB": {"L*": 76, "a*": 5, "b*": 15, "C*": 16}, "sunlight_absorbed_by_an_opaque_piece_percent": 42, "daylight_through_a_10_nm_film_percent": 45, "width_of_hyperbolic_range_eV": 0.89, "absorption_of_a_small_sphere_in_water_um2_per_um3": {"400 to 700 nm": 25, "700 to 1350 nm": 4.7}, "mean_interband_ε2_from_800_to_2500_nm": 17}, "ground_state": {"method": "r²SCAN", "program": "dft", "energy_above_hull_meV_per_atom": 53, "magnetic_order": "none"}, "notes_on_the_results": {"notes": ["A reflectance is a flat surface's at normal incidence, and the colour is that of its mirror reflection in daylight. They and ε are means over polarisations. The film is free-standing, and the sunlight is AM1.5G. The sphere is far smaller than the wavelength, and a value for a range is a mean over photon energy. The dip is the lowest clear local minimum from 390 to 750 nm, and its place is only rough.", "The crystal is so anisotropic that the film is calculated from the whole tensor of ε, and not from its mean. The film's value is the daylight that passes through flat grains which are much wider than the wavelength, averaged over all their orientations, for unpolarised light that falls face on. A single crystal 10 nm thick would pass 41 to 55%, depending on its orientation. A film whose grains are far smaller than its thickness would pass 44%, by Bruggeman's effective medium. We haven't tested either model of the grains against a measured film, and grains of a size between them can give a value outside both.", "The free electrons' plasma energy is 5.28 eV (6.4 across c and 1.1 along c). The plasmon is given for light polarised across c, where the crystal conducts best. That polarisation's ε₁ first rises through zero at 2.64 eV, but with an ε₂ of 5.8 that is too damped to count as a plasmon. The lowest zero that is sharp, or has little loss, is the plasmon at 12.89 eV.", "Up to 8 eV, the mean ε₂ of the transitions between bands has local peaks of 26 at 0.8 eV and 12 at 3.4 eV. For light polarised across c, the ε₂ of the transitions between bands is already over 1 at 0.3 eV, the lowest energy that is looked at, so no onset is given. A clear window, in which it stays under 1 just above the plasmon, is looked for only where the plasmon lies under 5 eV.", "At 633 nm, by axis, ε is −9.0 + 7.0i across c and 11 + 9.9i along c. Depending on the polarisation, it reflects 70% across c and 38% along c, a contrast of 32 points.", "Between 0.5 and 5 eV, a small sphere of it in water absorbs with its most prominent peak at 2.32 eV, where its cross-section for each volume is 36 μm² per μm³ and ε is −3.1 + 4.8i for the polarisation that absorbs most. By 5 eV that cross-section has risen further, to 64. The sphere's plasmon needs ε₁ near −3.5 and a small ε₂.", "From 0.31 eV to 1.20 eV the crystal is hyperbolic: ε₁ is negative for one polarisation and positive for another, and in both larger in size than ε₂. The loss matters least at 0.60 eV, where ε is −93 + 35i across c and 19 + 8.0i along c. Its lower end is set by the positive ε₁, and just beyond it ε is 12 + 12i along c. Its upper end is set by the positive ε₁, and just beyond it ε is 14 + 15i along c. The next widest such range is from 1.53 to 2.19 eV."]}, "run_times": {"this_property": ["r²SCAN single point with independent-particle optics (6 atoms, 576 k-points, 85 bands, k·p interpolation between the k-points): 40 s on 4 vCPUs (AMD EPYC)."]}}